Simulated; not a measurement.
{"formula": "Cs4CaNi3F12", "space_group": "R-3m", "property": "refractive index and optical absorption", "method": {"name": "r²SCAN+U by independent particles, moved to HSE06's gap, without excitons, local fields, phonons or spin–orbit coupling", "program": "dft", "known_error": "We have no test on magnets, and in our tests on 54 other crystals with direct gaps over 1.2 eV, it missed the refractive index measured below the gap by 3% on average."}, "notes": ["In a magnet one shift for all transitions is crude, and those within an ion's own shell, which colour many such crystals, are missing.", "The onsets share the error of HSE06's gap. In our tests on 44 magnetic insulators of 3d metals, HSE06 missed the measured gap, mostly an edge of absorption, by 0.7 eV on average, and was usually too wide.", "Coordinates of k are in the reciprocal axes of the conventional cell.", "The remaining notes are on the crystal's structure and ground state.", "In our tests on five chlorides and bromides, the gap in r²SCAN with a U was up to 1.5 eV too narrow. We have tested no fluoride, whose gap may be several eV too narrow.", "r²SCAN+U can choose the wrong magnetic order, or give one to a crystal that really has none."], "caution": "The crystal's structure or ground state is in some doubt; see the notes after the results.", "structure": {"cell": {"a": 6.222, "c": 30.075}, "sites": [["Cs", "6c", 0, 0, 0.1307], ["Cs", "6c", 0, 0, 0.285], ["Ca", "3a", 0, 0, 0], ["Ni", "3b", 0, 0, 0.5], ["Ni", "6c", 0, 0, 0.4102], ["F", "18h", 0.1414, 0.8586, 0.4564], ["F", "18h", 0.1583, 0.8417, 0.6248]], "relaxed_in": "r²SCAN+U (U = 2.4 eV on Ni)", "starting_structure": "a calculated one from the Materials Cloud three-dimensional crystals database, as copied in the data set Massive Atomic Diversity"}, "values": {"refractive_index_at_long_wavelengths": 1.55, "electronic_permittivity": 2.39, "refractive_index_at_589_nm": 1.56, "refractive_index_at_589_nm_by_polarisation": {"across c": 1.55, "along c": 1.56}, "birefringence_at_long_wavelengths": 0.007, "birefringence_at_589_nm": 0.007, "abbe_number": 80, "onset_of_direct_absorption_at_1_per_μm_eV": 6.58, "onset_above_band_gap_eV": 0.24, "onset_of_direct_absorption_at_10_per_μm_eV": 7.94, "direct_absorption_at_589_nm_per_μm": 0, "efficiency_of_an_ideal_solar_cell_0.5_μm_thick_by_direct_absorption_percent": 0.0}, "ground_state": {"method": "r²SCAN+U", "program": "dft", "energy_above_hull_meV_per_atom": 0, "magnetic_order": "ferromagnetic", "kind_of_order_is_decided_in_this_method": false}, "notes_on_the_results": {"notes": ["Every transition is moved up by 1.12 eV, which makes the least direct gap 6.34 eV, as in HSE06. That is also its band gap.", "The transition across r²SCAN+U's least direct gap, at the zone-boundary point k = (0, 0.5, 1), is forbidden or nearly so: its Kane energy 2|p|²/m is under 0.01 eV. The first transition at that point whose mean Kane energy is 1 eV or more lies 1.92 eV higher.", "Some polarisation reaches 1 per μm at 6.39 eV, and at 6.67 eV all of them do, a spread of 0.29 eV. By axis, it is first reached at 6.57 eV across c and 6.39 eV along c. In between, the strongest absorption falls back to 0.30 per μm, at 6.51 eV.", "Up to 13 eV, the mean ε₂, smoothed, has peaks of 0.80 at 8.2 eV, 1.4 at 9.3 eV and 2.0 at 12.5 eV.", "The remaining notes are on the crystal's structure and ground state.", "The magnetic order is undecided, since the lowest states are too close to rank with confidence."]}, "run_times": {"this_property": ["HSE06 single point with band energies (20 atoms, 25 k-points, bands at 3 k-points, spin-polarised): 41 s on 16 vCPUs (AMD EPYC).", "r²SCAN+U single point with independent-particle optics, 2 runs (20 atoms, 200 k-points, spin-polarised): 42 s (1 k-point for the optics, 62 empty bands) and 12 min (88 empty bands) on 16 vCPUs (AMD EPYC).", "Together these used 3.5 vCPU-hours."]}}